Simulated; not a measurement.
{"property": "adsorption energy", "adsorbate": "Al(OiPr)3", "adsorbate_name": "triisopropoxoaluminium", "adsorbate_formula": "C9H21AlO3", "surface": "α-cristobalite SiO₂(101) with 4.9 single silanols per nm²", "series": ["Adsorption of compounds of Al on α-cristobalite SiO₂(101) with 4.9 single silanols per nm², changing the ligands", "Adsorption of Al(OiPr)3 on the metals, nitrides and oxides that meet in selective deposition, changing the surface"], "definition": "The energy of the slab with one adsorbate, less those of the relaxed clean slab and the free adsorbate, so that a negative one means binding. It has no zero-point, thermal or spin–orbit term.", "method": "Plane-wave PAW DFT, with a dipole correction and Gaussian smearing of 0.01 eV, extrapolated to none. r²SCAN+rVV10 relaxed the slabs at a cutoff of 570 eV with the Γ point. rev-vdW-DF2, RPBE-D3, HSE06-D3 and ωB97M-V are self-consistent single points on those structures, at 510 eV (570 for ωB97M-V). D3 is the dftd3 library's, with zero damping for RPBE and Becke–Johnson damping for HSE06. The free adsorbate is in a box, at Γ, relaxed from a conformer that the learned potential OrbMol chose. The DFT code's cutoffs are the middle of a smooth edge, and its single points have its search for lower electronic states. The slab's runs have no spin, and that with the adsorbate was tested for a magnetic state.", "slab": "The slab was cut from the bulk crystal, with two sheets of tetrahedra. Its lowest layers are held at the bulk's places, and their cut bonds are capped with H. Its top was annealed with the learned potential PET-MAD-S 1.6, and r²SCAN+rVV10 then chose among several forms. Its cell has 64 O, 32 Si and 16 H, and one adsorbate on one side, which is 0.61 per nm².", "search": "The learned potential PET-MAD with D3 and another learned potential proposed poses from 240 starts and 48 further moves. DFT took a few steps in 10 trials, and went on to relax 5. The search was for the whole molecule, and didn't look for its reactions, whose products may lie much lower. Starts were put in contact, so a barrier may lie between the gas and a structure here.", "known_errors": "Against 14 measured energies of small molecules on hydroxylated silica, r²SCAN+rVV10 failed our check. It missed them by 0.51 eV on average (95% of their mean), mostly binding too strongly, and changes between like cases by 0.30 eV (326%). The other methods' errors in the energies were 83% in rev-vdW-DF2, 78% in RPBE-D3, 101% in HSE06-D3 and 93% in ωB97M-V. All but one of those cases set a powder against the best site of a small patch of glass, which has deep hollows and strained Si. They leave out additions across a Si–O bond, by a rule made after the first results. On quartz, the one crystal, r²SCAN+rVV10's error was 5%. None of those adsorbates had Al. In 76 adsorptions of molecules on silicon and, less often, its oxide and nitride, mostly weak ones, the mean differences from our values corrected to CCSD(T) were 8% (0.05 eV) for r²SCAN+rVV10, 10% for rev-vdW-DF2, 12% for ωB97M-V, 15% for RPBE-D3 and 17% for HSE06-D3. In 70 random cases, two searches that were at least as thorough as this one differed by over 0.05 eV in five (by up to 1.2 eV, or about 50%), and in a sixth only one of them found a minimum with the molecule whole. So a lower structure is missed in a few per cent or more. In 25 cases, 1.3 to 2 times the area moved the energy by 0.02 eV on average (1%), and 0.19 at most. In 27 cases on nine crystalline faces, a slab half as thick again moved it by 0.01 eV on average (1%) and 0.08 at most, but on rutile TiO₂(110) the thickness moved it by up to 0.3 eV (12%).", "notes": ["The energies count from a single molecule, but its vapour can be largely dimers or larger clusters, from which it would bind less strongly."], "adsorption_energy_eV": {"r²SCAN+rVV10": -2.15, "rev-vdW-DF2": -1.94, "RPBE-D3": -1.8, "HSE06-D3": -2.18, "ωB97M-V": -2.12}, "agreement": "The 5 functionals agree on the sign. They span 0.38 eV, or 18% of r²SCAN+rVV10's value.", "log10_of_the_desorption_rate_per_s": {"about": "Only an estimate, which takes the binding energy for the barrier. Its prefactor of 1e16 per second is assumed, and could be off by two or three powers of ten. Each 0.1 eV of error in the energy is about another, and r²SCAN+rVV10 mostly binds too strongly, so the true rate is probably higher, and may lie outside the range. A reaction may come first.", "150 °C": {"r²SCAN+rVV10": -10, "range_over_the_functionals": [-10, -5]}, "300 °C": {"r²SCAN+rVV10": -3, "range_over_the_functionals": [-3, 0]}}, "in_r²SCAN+rVV10": {"geometry": {"about": "A bond here is a distance within 0.4 Å of the sum of two covalent radii, or 0.3 Å with H.", "binding": "Its Al is bonded to 1 O of the surface. It accepts 2 hydrogen bonds.", "bonds_to_the_surface": {"adsorbate Al (which had bonds to 3 O) to surface O (which had bonds to 1 H and 1 Si)": {"ang": [1.92], "bond_index_ICOBI": [0.36]}}, "hydrogen_bonds_ang": [{"surface O–H···O": 1.56}, {"surface O–H···O": 1.79}], "height_of_its_lowest_O_over_the_outermost_O_ang": 1.29, "its_most_changed_bonds_free_and_adsorbed_ang": {"Al–O": [[1.685, 1.736], [1.685, 1.731], [1.685, 1.698]], "C–O": [[1.42, 1.438], [1.421, 1.429], [1.42, 1.412]]}, "angles_free_and_adsorbed_deg": {"at its bonded Al": [[119.9, 120.0, 120.1], [112.7, 116.6, 118.8]]}, "largest_move_in_the_slab_but_for_H_ang": {"O": 0.31}, "shortest_distance_to_its_periodic_images_ang": 4.73}, "parts_of_the_energy_eV": {"straining_the_slab": 0.39, "straining_the_adsorbate": 0.59, "between_its_periodic_images_without_the_slab": -0.01, "joining_the_two_in_those_shapes": -3.12}, "rVV10's_term_within_the_whole_eV": -0.57, "bader_charges_e": {"net_on_the_adsorbate's_atoms": 0.1, "at_its_closest_bonds_before_and_after": {"adsorbate Al (which had bonds to 3 O)": [2.54, 2.58], "surface O (which had bonds to 1 H and 1 Si)": [-1.45, -1.52]}}, "dipole_of_the_free_adsorbate_debye": 0.01, "shift_of_the_vacuum_level_on_adsorption_eV": -0.17, "other_relaxed_structures": [{"binding": "Its Al is bonded to 1 O of the surface; 1 of its O is bonded to 1 Si of the surface. It accepts 1 hydrogen bond.", "closest_bonds": ["adsorbate Al (which had bonds to 3 O) to surface O (which had bonds to 1 H and 1 Si), 1.80 Å", "adsorbate O (which had bonds to 1 C and 1 Al) to surface Si (which had bonds to 4 O), 1.75 Å"], "energy_from_the_same_zero_eV": -1.84}], "structure": {"about": "In Å, from the slab's nearest atom, with z along the outward normal.", "cell_ang": [[12.857, 0.0, 0.0], [-2.052, 12.692, 0.0], [0.0, 0.0, 32.0]], "adsorbate": ["Al 2.19 1.00 1.24", "C 3.40 4.08 0.93", "C 2.00 3.82 1.43", "C 1.90 3.86 2.95", "O 1.51 2.56 0.93", "H 3.43 4.05 -0.16", "H 3.75 5.07 1.25", "H 4.10 3.33 1.33", "H 1.33 4.59 1.02", "H 2.19 4.84 3.33", "H 0.87 3.66 3.26", "H 2.56 3.11 3.39", "C 0.02 -2.39 1.67", "C 0.37 -1.01 2.22", "C -0.84 -0.26 2.73", "O 1.00 -0.27 1.17", "H 0.91 -2.88 1.28", "H -0.70 -2.30 0.86", "H -0.41 -3.01 2.45", "H 1.10 -1.12 3.03", "H -1.33 -0.81 3.54", "H -0.56 0.72 3.10", "H -1.57 -0.13 1.92", "C 4.13 -1.38 2.66", "C 4.52 0.09 2.67", "C 5.65 0.37 1.70", "O 3.41 0.91 2.41", "H 3.72 -1.66 1.68", "H 3.37 -1.59 3.41", "H 5.00 -2.02 2.85", "H 4.87 0.34 3.68", "H 6.56 -0.17 1.98", "H 5.38 0.07 0.68", "H 5.89 1.44 1.68"], "nearest_atoms_of_the_slab": ["H 0.00 0.00 0.00", "H 0.03 3.13 0.11", "O 3.01 0.45 -0.41", "H 2.99 -0.53 -0.47", "H 4.28 -2.83 -0.38", "O -0.61 0.27 -0.76", "O -0.69 3.67 -0.31", "O 3.40 -2.78 -0.76", "O 4.58 2.16 -1.73", "O 3.36 5.59 -2.43", "O 0.85 5.38 -1.70", "O 5.14 6.66 -0.73", "O 5.69 -1.13 -2.17", "O 5.71 4.54 -2.24", "Si 4.91 5.94 -2.18", "O -0.85 -4.16 -1.71", "O 1.98 2.06 -2.20", "H 6.04 6.61 -0.39", "O 6.64 -2.72 -0.37", "Si -0.42 4.36 -1.74", "O 0.30 -1.78 -2.24", "Si 3.29 1.21 -1.88", "Si 5.63 2.98 -2.66", "Si -0.60 -0.43 -2.19", "Si 7.00 -2.01 -1.79", "Si 1.87 6.18 -2.65", "Si 0.18 -3.34 -2.66"]}}, "orbital_levels_from_the_vacuum_eV": {"about": "A thin slab's edges differ from a thick crystal's, and may be those of either face. An empty level within 1.2 eV of the vacuum is left out.", "r²SCAN+rVV10": {"clean_slab_over_the_whole_zone": {"highest_filled": -8.31, "lowest_empty": -1.59}, "free_adsorbate": {"highest_filled": -6.57}, "with_the_adsorbate_on_the_mesh": {"highest_filled": -6.38, "lowest_empty": -1.41, "shares_of_those_on_the_adsorbate": [0.98, 0.11]}}, "HSE06": {"clean_slab_over_the_whole_zone": {"highest_filled": -9.17, "lowest_empty": -1.4}, "free_adsorbate": {"highest_filled": -7.4}, "with_the_adsorbate_on_the_mesh": {"highest_filled": -7.19, "shares_of_those_on_the_adsorbate": [0.98]}}}, "runs_below": "They are those on the slab with its adsorbate, and any that ran out of memory. The references' had like inputs, and are left out with their warnings. The first steps were stopped after six on purpose, which the DFT code can call a failure.", "run_times": ["run in the DFT code that needed more memory, 4 runs: 47 to 137 s each on 8 vCPUs (AMD EPYC).", "relaxations with a learned potential, and not DFT (146 atoms): 54 s on one shared H100.", "search for poses with the learned potential PET-MAD-S 1.6.0 and D3 (146 atoms): 3,231 s on 16 vCPUs (AMD EPYC).", "r²SCAN+rVV10 first steps from several poses in the DFT code, 3 runs (146 atoms): 290 to 571 s each on 8 vCPUs (AMD EPYC).", "r²SCAN+rVV10 relaxation, 5 runs (146 atoms): 211 to 470 s each on 8 vCPUs (AMD EPYC).", "r²SCAN+rVV10 single point, 3 runs (146 atoms): 88 to 186 s each on 16 vCPUs (AMD EPYC).", "rev-vdW-DF2 and RPBE single points (146 atoms): 67 s on 8 vCPUs (AMD EPYC).", "HSE06 single point (146 atoms): 19 s on one H200.", "ωB97M-V single point (146 atoms): 32 s on one H200."]}